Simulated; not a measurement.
{"formula": "SrYbPBr", "space_group": "R3m", "property": "band gap", "method": {"name": "HSE06, without phonons or spin–orbit coupling, but for the values that name the coupling", "program": "dft", "known_error": "In our tests on two compounds of divalent ytterbium, HSE06's gap without spin–orbit coupling was 0.3 and 0.85 eV narrower than the measured one."}, "notes": ["The change that spin–orbit coupling makes to the gap is from HSE06 made self-consistent with it.", "HSE06 puts ytterbium's filled 4f levels too high, so a gap that starts from them is too narrow, and far too narrow with the coupling.", "Coordinates of k are in the reciprocal axes of the conventional cell.", "The remaining notes are on the crystal's structure and ground state.", "r²SCAN binds trivalent Yb too weakly, by about 0.6 eV for each Yb atom beyond its usual error, and divalent YbCl₂ by 0.4, in our tests against measurement."], "caution": "The crystal's structure or ground state is in some doubt; see the notes after the results.", "structure": {"cell": {"a": 4.259, "c": 21.214}, "sites": [["Sr", "3a", 0, 0, 0], ["Yb", "3a", 0, 0, 0.4746], ["P", "3a", 0, 0, 0.7451], ["Br", "3a", 0, 0, 0.2337]], "relaxed_in": "r²SCAN+rVV10", "starting_structure": "a calculated one from the Open Quantum Materials Database"}, "values": {"band_gap_eV": 1.25, "gap_type": "indirect", "valence_top_at": "Γ", "conduction_bottom_at": "zone-boundary point k = (0, 0.5, 1)", "least_direct_gap_eV": 1.35, "least_direct_gap_at": "zone-boundary point k = (0, 0.5, 1)", "band_gap_with_spin_orbit_eV": 0.75, "least_direct_gap_with_spin_orbit_eV": 0.81}, "ground_state": {"method": "r²SCAN+rVV10", "program": "dft", "energy_above_hull_meV_per_atom": 39, "band_gap_eV": 0.0, "band_gap_with_spin_orbit_eV": 0.0, "magnetic_order": "none"}, "notes_on_the_results": {"notes": ["The structure was relaxed as a metal's, since r²SCAN+rVV10 leaves it no gap.", "The remaining notes are on the crystal's structure and ground state.", "r²SCAN puts ytterbium's filled 4f states too high, which often closes a gap. In that functional the crystal's electrons nearly fill whole bands, so the real one may well be a semiconductor.", "Spin–orbit coupling takes the ground state's density of states at the Fermi level from 0.53 to 0.00 per eV per atom. So large a change may come from a sharp peak, and is then unreliable."]}, "run_times": {"this_property": ["HSE06 single point with band energies (4 atoms, 196 k-points, bands at 3 k-points): 58 s on 16 vCPUs (Intel Xeon).", "r²SCAN+SOC single point with band energies (4 atoms, 256 k-points, with a search for the band edges over many further k-points): 9 s on 16 vCPUs (Intel Xeon).", "HSE06+SOC single point with band energies, 2 runs (4 atoms, 196 k-points): 4.7 min (bands at 2 k-points) and 4.7 min (bands at 5 k-points) on 16 vCPUs (Intel Xeon).", "r²SCAN single point, 2 runs (4 atoms): 5 s (108 k-points) and 22 s (2,048 k-points) on 4 vCPUs (Intel Xeon).", "r²SCAN single point with band energies (4 atoms, 500 k-points, bands at 213 k-points): 12 s on 4 vCPUs (Intel Xeon).", "Together these used 2.8 vCPU-hours."]}}